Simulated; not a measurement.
{"material": "amorphous Ta₅₅Nb₄₅ oxide", "nominal_atomic_percent": {"Nb": 12.86, "O": 71.43, "Ta": 15.71}, "how_its_cells_were_made": "The learned potential PET-MAD-S 1.6 cooled 6 melts of about 98 atoms (starting temperature 3900 to 4400 K) at 86 to 97 K/ps, with its pressure corrected to DFT's, to 45% of their starting temperature, and then to 300 K in a few ps. VASP, in r²SCAN+rVV10 without spin, then relaxed each glass's atoms and volume at 0 K. Springs kept the hot anions from pairing. So fast a quench leaves more disorder than a real glass has, and the composition may really crystallise or unmix.", "cell": "Number 3 of 6. One cell's values scatter about the glass's.", "atoms_in_the_cell": {"Nb": 13, "O": 70, "Ta": 15}, "structure": {"method": "A learned potential's quench, last relaxed in r²SCAN+rVV10 by our DFT code.", "cubic_cell_side_angstrom": 11.611, "positions_angstrom": {"Nb": [[11.14, 8.28, 10.29], [0.13, 10.82, 8.54], [8.94, 2.14, 11.47], [0.62, 8.05, 2.07], [9.28, 4.84, 4.81], [1.23, 9.11, 5.56], [10.79, 10.85, 0.66], [4.19, 3.06, 3.49], [2.27, 11.47, 3.02], [4.75, 2.03, 0.11], [5.73, 4.48, 5.7], [10.77, 0.35, 4.02], [2.53, 7.14, 10.45]], "O": [[10.15, 3.63, 5.97], [3.6, 10.74, 10.24], [1.94, 4.19, 7.27], [1.48, 8.97, 10.04], [1.03, 11.24, 11.59], [5.2, 2.83, 1.95], [6.11, 3.74, 7.62], [5.45, 0.34, 0.29], [10.76, 10.29, 10.19], [1.6, 6.34, 2.49], [0.61, 10.1, 2.1], [10.71, 6.91, 2.11], [2.46, 8.01, 6.43], [1.74, 5.86, 5.36], [5.94, 8.26, 8.15], [3.26, 10.71, 1.56], [11.16, 10.41, 4.71], [7.07, 6.12, 9.52], [2.38, 10.47, 4.52], [5.07, 2.7, 5.16], [0.59, 6.76, 10.8], [7.52, 4.15, 5.14], [2.16, 3.29, 4.78], [3.46, 1.25, 3.38], [1.01, 10.4, 6.93], [0.07, 5.99, 7.76], [9.56, 6.43, 5.55], [10.39, 1.0, 11.38], [10.87, 8.83, 0.53], [7.74, 1.23, 0.84], [6.23, 9.94, 10.19], [1.4, 3.68, 10.41], [8.2, 3.48, 10.06], [2.06, 8.25, 0.76], [9.15, 5.75, 0.11], [4.14, 10.41, 7.92], [9.79, 7.16, 9.59], [9.51, 3.32, 1.11], [8.35, 2.15, 7.64], [9.35, 1.06, 5.16], [0.09, 2.73, 7.82], [3.96, 8.43, 10.94], [10.45, 0.33, 7.86], [8.57, 8.21, 7.36], [4.21, 5.52, 6.73], [7.8, 0.85, 9.93], [8.72, 10.43, 0.23], [1.56, 0.28, 8.97], [1.06, 8.33, 3.82], [2.93, 2.54, 0.66], [2.68, 4.08, 2.56], [5.83, 2.9, 10.52], [8.77, 5.12, 2.97], [2.15, 5.73, 9.06], [8.89, 5.7, 7.88], [10.04, 11.56, 2.29], [0.76, 1.0, 3.11], [3.48, 7.59, 8.73], [6.57, 6.25, 6.2], [11.15, 4.65, 3.71], [0.18, 1.43, 5.64], [11.16, 8.78, 8.36], [2.94, 1.45, 7.06], [11.31, 8.11, 6.0], [3.66, 1.66, 10.11], [10.53, 4.46, 9.63], [4.79, 4.89, 4.11], [0.26, 4.41, 1.19], [5.47, 1.15, 8.38], [3.02, 5.63, 11.58]], "Ta": [[10.09, 5.16, 1.65], [8.79, 5.35, 9.87], [3.56, 0.52, 8.67], [7.24, 6.96, 7.75], [1.58, 2.5, 6.39], [6.74, 2.44, 8.76], [2.47, 10.04, 11.59], [0.59, 4.36, 8.84], [2.0, 4.16, 0.56], [7.2, 11.24, 11.19], [2.61, 6.21, 7.16], [1.4, 5.01, 3.78], [9.96, 1.87, 6.75], [4.7, 9.16, 9.23], [10.28, 7.26, 7.34]]}}, "density": {"method": "The volume that VASP's r²SCAN+rVV10 gave after the learned potential's quench.", "known_error": "It was 4% from the measured density (root mean square) in 45 oxide glasses and dense films.", "caution": "Some of these results are doubtful; see the notes after them.", "g_per_cm3": 5.35, "notes_on_the_results": {"caution": ["In this cell, 9.3% of the volume lies over 2.2 Å from any atom, where another cell of this glass has 1%. Such holes can put the density, the conductivity and the dielectric constants far under a dense film's."]}}, "thermal_conductivity": {"method": "Calculated by the harmonic theory of Allen and Feldman, in r²SCAN+rVV10 without spin, by our plane-wave PAW DFT code. That relaxed the cell's atoms again at its volume, to 0.003 eV/Å, and found its force constants by perturbation theory, at 500 eV and Γ. They were interpolated to 4×4×4 wavevectors, with the long-ranged forces of the Born charges. A mode's diffusivity sums its couplings to the others by the heat flux, and we gave that sum's delta function a Gaussian's standard deviation of 1.2 meV, which is four spacings of the lower half of the modes. The modes have Bose–Einstein statistics, and the structure is frozen at every temperature. Anharmonicity, the long free paths of sound waves, any electrons' heat and a film's interfaces are left out.", "known_error": "It usually reads low, and it failed its check on films. For about 55 bulk oxide glasses at room temperature, it gave a median 0.8 of the measured value, and 0.65 to 1.1 for eight in ten. About a quarter of those were measured as diffusivities, which we multiplied by our own heat capacities. For 19 oxide and nitride films the median was 0.8 too, but that range was 0.5 to 1.6, and it predicted the changes between one laboratory's films no better than assuming none. In–Zn and In–Ga–Zn oxides read 0.45 to 0.75, and no oxide of Hf or Zr could be checked. Other temperatures are nearly unchecked, and the cold values can be much lower still, as Si₃N₄'s was at 100 K.", "at_300_k_w_per_m_k": 0.598, "along_x_y_and_z_at_300_k_w_per_m_k": [0.561, 0.585, 0.648], "by_temperature_w_per_m_k": {"100 K": 0.311, "150 K": 0.42, "200 K": 0.498, "250 K": 0.555, "300 K": 0.598, "400 K": 0.655, "500 K": 0.689, "600 K": 0.709}}, "dielectric_response": {"method": "Perturbation theory in r²SCAN+rVV10 by our DFT code, on a shifted 2×2×2 mesh, with the ions' part from the harmonic modes at Γ. One soft mode can dominate that part in a cell.", "known_error": "These weren't themselves checked against measurements. In 356 oxide cells both constants were a median 2% above those of a method in VASP, whose static constant erred by about 25% against measured oxides. That one was 1.6 to 1.8 times too high for five of nine films with much La or Zr, and only 0.4 to 0.6 of the four highest measured constants, those of Nb₂O₅, SrTa₂O₆, LaLuO₃ and a bismuth borate.", "electronic_dielectric_constant": 3.99, "static_dielectric_constant": 18.7, "mean_born_charges_e": {"Nb": 6.06, "O": -2.45, "Ta": 6.16}}, "run_times": ["r²SCAN+rVV10 relaxation, perturbation theory with a field and Allen–Feldman sums in our DFT code (98 atoms): 1,000 s on 16 vCPUs (AMD EPYC)."]}